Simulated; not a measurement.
{"material": "amorphous SiO₂/largely crystalline HfO₂ with an oxide layer of 75% Zr and 25% P", "family": "dipole layers between amorphous silica and largely crystalline hafnia", "design": {"dopant": "P", "codopant": "Zr", "share": 75}, "added_cations_1e14_per_cm2": {"P": 1.81, "Zr": 5.44}, "method": "Learned potentials made this structure. NEP89 quenched the two films, and PET-MAD relaxed them, and then, with every mass set to 25 u, melted the middle of the stack at 5000 K, held it at 3200 K for 4.5 ps, cooled it to 1400 K in 9 ps and then to 100 K, and relaxed it. r²SCAN at 500 eV (PAW, Γ point, dipole correction) then relaxed it for up to 12 steps, towards 0.12 eV/Å. Atoms tagged 0 stayed where the potentials put them, and those tagged 2 moved as one body. The undoped stacks' and crystalline oxides' values were calculated beforehand in the DFT code, with the same PAW files. A threshold shift is the vacuum step of a blank, which is the same stack with a layer of HfO₂, less this stack's. In trials with P alone, no chain of bonds joined the silica to the hafnia in 3 of 16 cells. The shift of such a cell is that of two separate faces with the oxide between them, and not of a bonded gate stack.", "check_against_measurements": "This method missed its check: for six elements, differences between mean shifts were 0.32 V off, where 0.25 was allowed and predicting no change gives 0.44. That supports a large change's direction, and not its size. The other quantities are unchecked. No measured shift was compared for P. No measured shift was compared for Zr.", "limits": "There is no silicon channel, gate metal or fixed charge, and the layer was put at the interface by hand. The potentials have no explicit long-range electrostatics. PET-MAD's energies favour large dipoles more than r²SCAN's do, so it probably exaggerates differences between layers. The slab's free faces can set its gap. The melt's height is fixed by an assumed volume for each oxide, which the added thickness mostly repeats.", "note": "This is one small glass. Its step scatters from glass to glass by 0.6 to 1.2 V, depending on the layer, so only the mean of many is a prediction. A state's shares are as the DFT code divides it among the atoms, and another division would give other shares.", "zero_of_the_shifts": "The blank only adds HfO₂ to HfO₂, which should shift nothing, yet its vacuum step lies 0.26 ± 0.05 V from that of the stack with no layer, for an unknown cause. So the zero of these shifts is unsure by about that much, and those from the blank were mostly more negative than the measured ones. This layer's mean shift is negative from the blank and positive from the stack with no layer, so the calculation doesn't show which way it moves a threshold.", "threshold_shift_of_all_cells_V": {"mean": -0.114, "standard_error": 0.075, "cells": 125, "mean_from_the_stack_with_no_layer": 0.138}, "r2SCAN": {"vacuum_step_hafnia_less_silica_eV": -0.877, "slab_gap_eV": 3.901, "highest_filled_state_shares": {"O": 0.94, "Si": 0.0, "Hf": 0.05, "Zr": 0.0, "P": 0.0}, "lowest_empty_state_shares": {"O": 0.38, "Si": 0.02, "Hf": 0.04, "Zr": 0.56, "P": 0.0}, "threshold_shift_V": -0.225, "largest_force_left_eV_per_angstrom": 0.114, "dopants": {"P": {"effective_coordination_number": 3.94, "oxygen_bond_angstrom": 1.534, "share_of_its_oxygens_on_Si": 0.12, "share_of_its_oxygens_on_Hf": 0.5}, "Zr": {"effective_coordination_number": 4.86, "oxygen_bond_angstrom": 2.08, "share_of_its_oxygens_on_Si": 0.26, "share_of_its_oxygens_on_Hf": 0.57}}, "Si_O_Si_bridges": 43, "oxygens_on_one_Si": 9, "O_O_bonds": 0}, "structure_from_the_learned_potentials": {"cell_angstrom": [10.5, 10.5, 29.0], "elements": "O Si O Si O O Si Si O Si O Si O O O O Si O O O O Si Si O O O Si O O O O O Si O O O O Si O O O O Si O O Si Si Si O O O Si O O Si O O O O O O Si Si O O O O O Si Si Si Si O O O O O Hf O Hf O Hf O O O O Hf O O O Hf O O O Hf Hf O O O O O Hf O O O Hf O O O O O Hf Hf Hf Hf Hf Hf O O Hf O O O O Hf Hf O Hf O O Hf O Hf O O O O Hf Hf Hf O O O O Zr O O O O Zr O O O O Zr Zr Zr Zr O P O O O O P O O O O", "tags": "1100011110000011101010000110011010101000100101000000110010011111111111001212111211112212122112111112212212221221121221222122121222221111221212111111111111111111111111111", "positions_angstrom": [[9.224, 10.292, 14.185], [7.263, 1.683, 12.454], [5.775, 4.204, 5.327], [0.482, 7.724, 5.97], [7.397, 4.171, 7.337], [1.924, 10.24, 13.192], [5.479, 0.272, 10.317], [5.4, 9.982, 13.256], [6.81, 3.141, 11.93], [7.151, 4.893, 5.89], [1.87, 5.605, 8.206], [2.647, 4.184, 8.216], [4.549, 8.046, 6.228], [10.038, 4.964, 7.202], [6.949, 2.673, 9.425], [7.177, 5.195, 10.033], [6.448, 6.572, 9.59], [0.224, 9.252, 5.426], [7.633, 7.693, 9.5], [6.677, 8.81, 7.341], [4.589, 1.622, 10.317], [1.114, 0.074, 5.879], [10.056, 5.0, 5.571], [2.691, 8.866, 8.132], [0.391, 0.531, 7.247], [2.674, 3.46, 9.664], [3.771, 2.992, 10.752], [0.072, 7.45, 7.546], [1.223, 1.496, 5.098], [10.267, 5.864, 9.769], [0.655, 1.354, 11.739], [8.544, 4.627, 5.066], [2.914, 9.005, 9.738], [0.797, 4.043, 5.09], [3.119, 2.923, 12.228], [3.434, 2.932, 5.382], [6.777, 10.333, 9.451], [5.918, 7.465, 6.859], [4.088, 4.281, 7.481], [10.306, 6.548, 5.088], [4.674, 8.707, 12.593], [8.363, 1.619, 7.432], [0.286, 5.98, 8.226], [9.846, 3.504, 10.804], [2.669, 10.062, 5.932], [6.491, 3.814, 10.494], [9.507, 0.617, 8.054], [7.537, 9.067, 8.687], [5.611, 6.534, 8.152], [2.092, 7.518, 5.918], [8.942, 9.605, 8.159], [4.738, 3.371, 6.284], [8.605, 1.304, 11.689], [9.913, 1.223, 9.476], [7.131, 2.637, 7.822], [1.788, 3.089, 7.344], [1.289, 5.011, 11.826], [5.706, 2.26, 7.055], [6.842, 6.506, 5.922], [4.914, 4.139, 10.567], [1.735, 9.876, 10.436], [9.876, 1.914, 10.906], [4.26, 7.402, 11.697], [5.533, 7.028, 10.807], [3.86, 6.193, 12.653], [3.022, 7.67, 10.654], [6.221, 0.318, 11.886], [4.391, 9.655, 9.971], [1.056, 10.27, 11.859], [10.312, 5.023, 11.187], [1.808, 2.898, 5.706], [3.081, 8.616, 6.566], [7.284, 6.277, 14.932], [2.088, 9.023, 23.93], [9.27, 4.589, 15.825], [5.589, 9.021, 23.926], [5.354, 2.597, 19.9], [0.262, 6.458, 19.715], [5.637, 8.236, 16.909], [3.84, 2.623, 23.492], [0.293, 0.001, 18.051], [3.728, 1.484, 19.826], [7.617, 3.172, 18.643], [2.046, 5.634, 20.269], [3.842, 4.093, 22.101], [7.341, 4.092, 22.11], [7.557, 0.405, 15.606], [2.098, 6.58, 23.874], [4.233, 8.055, 19.469], [0.338, 4.096, 22.113], [7.338, 2.619, 23.496], [0.866, 1.472, 15.382], [7.115, 5.802, 17.698], [9.088, 6.579, 23.881], [3.874, 6.208, 19.731], [0.607, 1.388, 19.707], [3.059, 3.39, 14.669], [9.089, 0.514, 20.152], [2.122, 0.134, 20.289], [2.092, 3.772, 23.922], [7.343, 1.366, 21.91], [5.62, 9.186, 18.682], [3.847, 6.621, 21.916], [0.331, 1.37, 21.915], [6.402, 9.656, 14.428], [5.592, 5.21, 22.398], [0.336, 9.341, 22.116], [7.342, 6.619, 21.919], [5.683, 4.214, 16.129], [3.837, 9.341, 22.109], [9.087, 3.77, 23.93], [0.078, 3.061, 16.45], [3.64, 4.133, 16.517], [3.84, 7.872, 23.502], [1.743, 6.574, 16.174], [0.338, 7.874, 23.509], [9.089, 5.211, 22.406], [1.706, 8.563, 16.165], [5.59, 1.327, 23.862], [7.339, 7.871, 23.506], [3.838, 1.366, 21.91], [5.659, 5.458, 20.265], [7.341, 9.338, 22.111], [5.59, 6.577, 23.875], [8.973, 9.592, 18.666], [0.337, 2.623, 23.5], [3.816, 2.341, 17.492], [5.59, 10.455, 22.393], [0.341, 6.622, 21.924], [9.087, 9.022, 23.934], [2.087, 10.458, 22.398], [5.586, 3.769, 23.922], [7.373, 6.248, 19.635], [5.69, 1.141, 16.308], [9.316, 5.505, 12.394], [9.108, 5.405, 20.18], [2.087, 1.331, 23.866], [9.087, 10.459, 22.399], [7.045, 1.628, 19.774], [2.092, 5.212, 22.4], [7.231, 1.646, 14.01], [9.085, 1.328, 23.873], [10.441, 2.692, 18.306], [7.322, 8.194, 19.248], [7.538, 3.828, 16.821], [7.185, 0.188, 18.268], [3.586, 5.971, 15.361], [3.268, 0.588, 15.78], [8.569, 2.069, 16.257], [0.399, 10.004, 16.051], [2.171, 2.639, 19.784], [9.916, 8.186, 19.666], [5.573, 0.057, 20.301], [1.648, 4.342, 16.678], [2.532, 4.959, 13.365], [5.749, 6.45, 16.159], [2.705, 1.476, 13.938], [9.159, 6.212, 14.22], [10.265, 8.105, 14.453], [4.272, 1.009, 16.822], [0.948, 5.808, 14.482], [8.918, 9.56, 16.588], [10.252, 9.291, 12.121], [4.157, 0.1, 18.072], [9.439, 8.961, 13.437], [0.669, 6.517, 17.815], [8.317, 8.033, 13.074], [3.973, 5.667, 17.819], [4.426, 0.725, 13.489]]}, "structure_after_r2SCAN": {"cell_angstrom": [10.5, 10.5, 29.0], "elements": "O Si O Si O O Si Si O Si O Si O O O O Si O O O O Si Si O O O Si O O O O O Si O O O O Si O O O O Si O O Si Si Si O O O Si O O Si O O O O O O Si Si O O O O O Si Si Si Si O O O O O Hf O Hf O Hf O O O O Hf O O O Hf O O O Hf Hf O O O O O Hf O O O Hf O O O O O Hf Hf Hf Hf Hf Hf O O Hf O O O O Hf Hf O Hf O O Hf O Hf O O O O Hf Hf Hf O O O O Zr O O O O Zr O O O O Zr Zr Zr Zr O P O O O O P O O O O", "tags": "1100011110000011101010000110011010101000100101000000110010011111111111001212111211112212122112111112212212221221121221222122121222221111221212111111111111111111111111111", "positions_angstrom": [[9.011, 10.226, 13.954], [7.216, 1.659, 12.429], [5.775, 4.204, 5.327], [0.482, 7.724, 5.97], [7.397, 4.171, 7.337], [1.626, 10.02, 13.325], [5.456, 0.262, 10.283], [5.256, 9.935, 13.15], [6.755, 3.117, 11.906], [7.151, 4.893, 5.89], [1.87, 5.605, 8.206], [2.647, 4.184, 8.216], [4.549, 8.046, 6.228], [10.038, 4.964, 7.202], [6.956, 2.659, 9.418], [7.188, 5.173, 10.02], [6.488, 6.56, 9.567], [0.224, 9.252, 5.426], [7.677, 7.669, 9.45], [6.677, 8.81, 7.341], [4.58, 1.616, 10.244], [1.114, 0.074, 5.879], [10.056, 5.0, 5.571], [2.691, 8.866, 8.132], [0.391, 0.531, 7.247], [2.649, 3.438, 9.637], [3.763, 2.977, 10.696], [0.072, 7.45, 7.546], [1.223, 1.496, 5.098], [10.232, 5.842, 9.742], [0.661, 1.24, 11.788], [8.544, 4.627, 5.066], [2.916, 8.951, 9.737], [0.797, 4.043, 5.09], [3.064, 2.902, 12.14], [3.434, 2.932, 5.382], [6.763, 10.323, 9.434], [5.918, 7.465, 6.859], [4.088, 4.281, 7.481], [10.306, 6.548, 5.088], [4.588, 8.605, 12.54], [8.363, 1.619, 7.432], [0.286, 5.98, 8.226], [9.959, 3.444, 10.779], [2.669, 10.062, 5.932], [6.478, 3.803, 10.474], [9.507, 0.617, 8.054], [7.537, 9.067, 8.687], [5.611, 6.534, 8.152], [2.092, 7.518, 5.918], [8.942, 9.605, 8.159], [4.738, 3.371, 6.284], [8.59, 1.334, 11.688], [9.93, 1.16, 9.499], [7.131, 2.637, 7.822], [1.788, 3.089, 7.344], [1.321, 5.058, 11.748], [5.706, 2.26, 7.055], [6.842, 6.506, 5.922], [4.9, 4.126, 10.501], [1.741, 9.764, 10.51], [9.903, 1.864, 10.924], [4.27, 7.302, 11.618], [5.596, 7.055, 10.775], [3.928, 6.04, 12.513], [3.055, 7.561, 10.551], [6.185, 0.29, 11.845], [4.371, 9.64, 9.968], [0.941, 10.101, 11.879], [10.346, 4.988, 11.14], [1.808, 2.898, 5.706], [3.081, 8.616, 6.566], [7.213, 6.073, 14.688], [1.993, 8.906, 23.632], [9.187, 4.478, 15.596], [5.493, 8.904, 23.628], [5.267, 2.439, 19.59], [0.15, 6.326, 19.428], [5.538, 8.076, 16.627], [3.744, 2.506, 23.195], [0.232, -0.046, 17.736], [3.63, 1.332, 19.529], [7.516, 3.098, 18.398], [1.942, 5.552, 19.977], [3.746, 3.976, 21.804], [7.245, 3.975, 21.813], [7.465, 0.302, 15.529], [2.002, 6.463, 23.577], [4.234, 7.966, 19.225], [0.243, 3.979, 21.816], [7.243, 2.502, 23.199], [0.767, 1.423, 15.135], [7.012, 5.716, 17.419], [8.993, 6.462, 23.584], [3.775, 6.155, 19.487], [0.517, 1.278, 19.432], [2.969, 3.243, 14.558], [8.982, 0.385, 19.856], [2.035, -0.003, 19.988], [1.997, 3.654, 23.624], [7.247, 1.25, 21.613], [5.594, 9.062, 18.369], [3.752, 6.504, 21.618], [0.236, 1.253, 21.618], [6.231, 9.641, 14.344], [5.496, 5.093, 22.101], [0.241, 9.224, 21.819], [7.246, 6.502, 21.622], [5.52, 4.128, 16.039], [3.742, 9.224, 21.812], [8.991, 3.653, 23.632], [-0.049, 2.936, 16.261], [3.499, 3.98, 16.379], [3.745, 7.755, 23.205], [1.748, 6.446, 16.148], [0.243, 7.758, 23.212], [8.993, 5.094, 22.108], [1.641, 8.421, 16.068], [5.494, 1.21, 23.564], [7.243, 7.754, 23.209], [3.742, 1.249, 21.613], [5.536, 5.336, 19.938], [7.245, 9.222, 21.814], [5.495, 6.46, 23.578], [8.968, 9.467, 18.37], [0.242, 2.506, 23.202], [3.607, 2.16, 17.282], [5.494, 10.338, 22.095], [0.245, 6.505, 21.627], [8.991, 8.905, 23.636], [1.992, 10.341, 22.101], [5.491, 3.652, 23.625], [7.263, 6.145, 19.347], [5.544, 1.13, 16.089], [9.319, 5.42, 12.328], [8.985, 5.317, 19.896], [1.992, 1.214, 23.569], [8.992, 10.342, 22.102], [6.965, 1.499, 19.469], [1.996, 5.095, 22.102], [7.1, 1.63, 13.976], [8.989, 1.211, 23.576], [10.318, 2.634, 18.131], [7.307, 8.089, 18.939], [7.429, 3.736, 16.578], [7.136, 0.078, 17.864], [3.559, 5.778, 15.102], [3.146, 0.446, 15.519], [8.492, 1.976, 16.092], [0.39, 9.861, 15.714], [2.095, 2.509, 19.53], [9.962, 8.119, 19.376], [5.54, -0.076, 19.983], [1.52, 4.194, 16.472], [2.542, 4.915, 13.31], [5.658, 6.312, 15.824], [2.491, 1.426, 13.721], [9.17, 6.108, 14.142], [10.161, 8.09, 14.265], [4.137, 0.874, 16.567], [0.935, 5.792, 14.395], [8.909, 9.412, 16.323], [10.071, 9.201, 11.932], [4.077, -0.08, 17.78], [9.253, 8.88, 13.261], [0.348, 6.322, 17.496], [8.164, 7.917, 12.933], [3.494, 5.701, 17.542], [4.166, 0.597, 13.177]]}, "run_times": ["melt and quench of 2 cells with the learned potential PET-MAD, 64 runs (169 atoms): 2,249 to 5,240 s each on 4 vCPUs (AMD EPYC, Intel Xeon).", "r²SCAN relaxation, 126 runs (169 atoms): 118 to 813 s each on 16 vCPUs (AMD EPYC, Intel Xeon).", "HSE06 single point, 3 runs (169 atoms): 500 to 731 s each on 16 vCPUs (AMD EPYC)."]}